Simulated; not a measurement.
{"formula": "Y4MgRu3", "space_group": "P4/mmm", "property": "relaxed structure and formation energy", "method": {"name": "r²SCAN", "program": "dft", "known_error": "On alloys and other crystals with few anions or none in our tests, it missed measured formation enthalpies by 0.05 eV per atom and volumes by 1.5% on average. Its competing phases and elements may have used any of our builds. Put on one zero, their energies agreed within 0.13 meV per atom in nine of ten, but about one magnetic run in fifty ended in another state."}, "notes": ["A learned potential took the relaxation's first steps, and DFT finished it. No distortion of lower symmetry was looked for, except any that an order of spins or orbitals brings, so the crystal may be unstable against one.", "The hull is built from a list of measured and predicted phases of these elements, in the same method. Most of those were relaxed by a learned potential and then loosely by DFT, which in a few left the potential's cell as it was.", "In our tests the cohesive energies of 22 transition metals missed by 0.4 eV per atom on average, and a compound carries its elements' errors in proportion.", "The states at the Fermi level are averaged over about 0.1 eV.", "A label such as Ru1 counts that element's sites, in the structure's order.", "The formation energy is relative to hcp Y (ferromagnetic in r²SCAN, unlike the real metal; the moments lower that metal by about 40 meV per Y atom), hcp Mg and hcp Ru.", "Our list of phases has no other structure of this formula, so none was compared."], "values": {"formation_energy_eV_per_atom": -0.265, "energy_above_hull_meV_per_atom": 43, "cohesive_energy_eV_per_atom": 4.9, "band_gap_eV": 0.0, "states_at_fermi_level_per_eV_per_atom": 0.52, "unenhanced_sommerfeld_coefficient_mJ_per_K2_per_mol_of_atoms": 1.22, "density_g_per_cm3": 6.75, "volume_Å3_per_atom": 21.0, "magnetic_order": "none", "dimensions_of_bonding": 3, "is_polar": false, "nearest_neighbours_Å": {"Y–Ru": 2.94, "Y–Mg": 3.08}, "neighbours": {"Y": "6 Ru (4 at 2.94 and 2 at 3.08 Å), 2 Mg at 3.08 Å and 5 Y (1 at 3.30 and 4 at 3.44 Å)", "Mg": "8 Y at 3.08 Å and 6 Ru (4 at 3.44 and 2 at 3.55 Å)", "Ru1": "8 Y at 2.94 Å, 4 Ru at 3.44 Å and 2 Mg at 3.55 Å", "Ru2": "8 Y at 3.08 Å, 4 Mg at 3.44 Å and 2 Ru at 3.55 Å", "Ru3": "8 Y at 2.94 Å and 6 Ru (4 at 3.44 and 2 at 3.55 Å)"}, "lowest_mixture_of_other_formulas": [{"formula": "Y3MgRu2", "space_group": "P4/mmm", "share_of_atoms": 0.75, "formation_energy_eV_per_atom": -0.303, "structure_is_by_analogy": true}, {"formula": "Y3Ru2", "space_group": "I4/mmm", "share_of_atoms": 0.156, "formation_energy_eV_per_atom": -0.331, "structure_is_by_analogy": true}, {"formula": "YRu2", "space_group": "P6_3/mmc", "share_of_atoms": 0.094, "formation_energy_eV_per_atom": -0.314, "structure_is_from": "the Materials Project"}], "energy_above_that_mixture_meV_per_atom": 43}, "structure": {"cell": {"a": 4.866, "c": 7.096}, "sites": [["Y", "4i", 0, 0.5, 0.2672], ["Mg", "1a", 0, 0, 0], ["Ru", "1b", 0, 0, 0.5], ["Ru", "1c", 0.5, 0.5, 0], ["Ru", "1d", 0.5, 0.5, 0.5]], "relaxed_in": "r²SCAN", "before_relaxation": {"source": "a calculated one from the Alexandria database", "space_group": "P4/mmm", "cell": {"a": 4.884, "c": 7.132}, "sites": [["Y", "4i", 0, 0.5, 0.2669], ["Mg", "1a", 0, 0, 0], ["Ru", "1b", 0, 0, 0.5], ["Ru", "1c", 0.5, 0.5, 0], ["Ru", "1d", 0.5, 0.5, 0.5]]}}, "notes_on_the_results": {"notes": ["No lower state came from starting with parallel or opposed spins."]}, "run_times": {"relaxation_and_ground_state": ["The learned potential PET-MAD, first guess at the structure, which DFT may not use (8 atoms): 12 s on 4 vCPUs (AMD EPYC).", "r²SCAN single point, 11 runs: from 7 s (8 atoms, 245 k-points, light settings) to 31 s (16 atoms, 96 k-points, spin-polarised, light settings) on 4 vCPUs (AMD EPYC), summing to 2.6 min.", "r²SCAN single point, 2 runs (16 atoms, spin-polarised, light settings): 14 s (96 k-points) and 18 s (128 k-points) on 16 vCPUs (AMD EPYC).", "r²SCAN relaxation (8 atoms, 216 k-points, 5 steps): 15 s on 4 vCPUs (AMD EPYC).", "r²SCAN single point with band energies (8 atoms, 256 k-points, bands at 144 k-points): 19 s on 4 vCPUs (AMD EPYC).", "Together these used 22 vCPU-minutes."]}}